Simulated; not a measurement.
{"formula": "Bi2NiRuO6", "space_group": "P2_1/c", "property": "band gap", "method": {"name": "HSE06, without phonons or spin–orbit coupling", "program": "dft", "known_error": "In our tests on 44 magnetic insulators of 3d metals, HSE06 missed the measured gap, mostly an edge of absorption, by 0.7 eV on average, and was usually too wide."}, "notes": ["Whether the gap is direct is judged in the zone of the magnetic cell, which is twice as large as the crystal's primitive cell and folds its bands.", "Spin–orbit coupling, which is left out, may narrow this gap.", "In our tests on 266 insulators with bismuth, it took 0.45 eV off the gap in the median, and up to 1.7.", "An atomic sphere holds only a third to three quarters of a 4d or 5d ion's spin.", "The remaining notes are on the crystal's structure and ground state.", "The magnetic orders were compared without spin–orbit coupling, which is strong on Ru, and can change which is lowest.", "r²SCAN+U can choose the wrong magnetic order, or give one to a crystal that really has none."], "caution": "Some of these results are doubtful; see the notes after them.", "structure": {"cell": {"a": 5.454, "b": 5.725, "c": 9.469, "beta": 123.71}, "sites": [["Bi", "4e", 0.2327, 0.0653, 0.7313], ["Ni", "2a", 0, 0, 0], ["Ru", "2d", 0.5, 0, 0.5], ["O", "4e", 0.1529, 0.0342, 0.2532], ["O", "4e", 0.1988, 0.6797, 0.0233], ["O", "4e", 0.3634, 0.22, 0.0538]], "relaxed_in": "r²SCAN+U (U = 2.4 eV on Ni)", "starting_structure": "a calculated one from the Alexandria database"}, "values": {"band_gap_eV": 1.97, "gap_type": "indirect", "least_direct_gap_eV": 2.03, "band_gap_with_spin_orbit_eV": null, "sizes_of_the_largest_moments_within_atomic_spheres_μB": {"Ni": 1.7, "Ru": 1.1, "O": 0.13}}, "ground_state": {"method": "r²SCAN+U", "program": "dft", "energy_above_hull_meV_per_atom": 37, "band_gap_eV": 0.73, "band_gap_with_spin_orbit_eV": 0.71, "magnetic_order": "antiferromagnetic"}, "notes_on_the_results": {"notes": ["HSE06 can hold up moments and open a false gap in a compound of a 4d or 5d metal that is really a metal, as many ruthenates and molybdates are.", "HSE06 with spin–orbit coupling isn't set up here for magnets. The change that the coupling makes in r²SCAN+U would leave a gap of 1.95 eV, but what it does to this partly filled shell there needn't hold in HSE06.", "The remaining notes are on the crystal's structure and ground state.", "The ground state's band edges weren't searched for again with spin–orbit coupling, so its gap with that may be too wide."]}, "run_times": {"this_property": ["HSE06 single point with band energies (40 atoms, 18 k-points, bands at 9 k-points, spin-polarised): 2.8 min on 32 vCPUs (Intel Xeon)."]}}